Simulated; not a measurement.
{"formula": "MgAl2S4", "space_group": "Pnma", "property": "Bader charges", "method": {"name": "r²SCAN, with Bader's analysis of the density", "program": "our DFT code", "known_error": "In our tests on over 100 crystals, our DFT code's and VASP's mean charges of an element differed by 0.01 e in the median, and by about 0.3 e at most, in perchlorates, where our DFT code's match a calculation with all the electrons."}, "notes": ["A Bader charge is not an oxidation state: in a salt it's usually smaller, and in an alloy it also counts how the atoms share the space.", "Our own script averages the atoms' charges, and gives any maximum of the density on a bond between two like atoms of a non-metal or metalloid to those atoms.", "The remaining notes are on the crystal's structure and ground state.", "The gap in r²SCAN is typically 20 to 30% too narrow, by our tests."], "caution": "The crystal's structure or ground state is in some doubt; see the notes after the results.", "structure": {"cell": {"a": 12.549, "b": 7.232, "c": 5.926}, "sites": [["Mg", "4c", 0.2344, 0.25, 0.4975], ["Al", "4a", 0, 0, 0], ["Al", "4c", 0.4147, 0.25, 0.9099], ["S", "4c", 0.0738, 0.25, 0.7711], ["S", "4c", 0.4159, 0.25, 0.2866], ["S", "8d", 0.1581, 0.5047, 0.2393]], "relaxed_in": "r²SCAN", "starting_structure": "a measured one from the Crystallography Open Database"}, "values": {"mean_charges_e": {"Mg": 1.71, "Al": 2.36, "S": -1.61}, "mean_basin_volumes_Å3": {"Mg": 5.8, "Al": 4.9, "S": 29.7}}, "ground_state": {"method": "r²SCAN", "program": "our DFT code", "energy_above_hull_meV_per_atom": 0, "magnetic_order": "none"}, "notes_on_the_results": {"notes": ["The remaining notes are on the crystal's structure and ground state.", "Only estimates put some other structures of this formula higher, so one may still be lower. They rest on stored DFT results in ABINIT's r²SCAN, shifted by a fit to the scale of our DFT code's r²SCAN. Only the shift depends on structures that a learned potential relaxed."]}, "run_times": {"this_property": ["Our DFT code, r²SCAN single point with Bader charges (28 atoms, 105 k-points): 12 s on 16 vCPUs (AMD EPYC)."]}}